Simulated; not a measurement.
{"formula": "TiMnPt2", "space_group": "P4/mmm", "property": "magnetocrystalline anisotropy and orbital moments", "method": {"name": "r²SCAN with spin–orbit coupling, in the projected form, by second variation, summed by tetrahedra", "program": "dft", "known_error": "On 20 ferromagnetic metals in our tests, given their measured structures and orders, it had the measured easy direction for 16 and the anisotropy constant within a factor of two for 10, but another order can reverse its sign. r²SCAN has no unique form for spins that can tilt. On 60 random magnets with small cells, in the DFT code but with smearing, older PAW data and coarser k-meshes, the spin–orbit part in its multicollinear form, which we trust less, differed from the projected form's by a median of 21%, and had the other sign for 6. In the projected form, second variation came within 10% of self-consistent runs for 56 of the 58 of those that had both."}, "notes": ["The anisotropy field is 2K/M, the magnetic hardness is √(K/μ₀M²), and the bound on the energy product is for a coercivity as large as that field.", "With so heavy an element, second variation can be a third off a self-consistent result.", "The anisotropy is for 0 K, and includes the dipolar energy. We haven't tested the orbital moments against measurements.", "The remaining notes are on the crystal's structure and ground state.", "r²SCAN can give a metal moments that are too large, or that the real one lacks, and can choose the wrong order."], "values": {"anisotropy_constant_MJ_per_m3": 2.7, "anisotropy_energy_meV_per_magnetic_atom": 1.0, "easy_axis": "c", "direction_is_clear_of_the_k_point_error": true, "anisotropy_field_T": 12, "magnetic_hardness_parameter": 3.24, "bound_on_the_energy_product_kJ_per_m3": 64, "spin_magnetisation_T": 0.57, "orbital_moments_μB": {"spins along c": {"Ti": -0.012, "Mn": 0.028, "Pt": 0.032}, "spins along a": {"Ti": -0.03, "Mn": 0.016, "Pt": 0.03}}}, "structure": {"cell": {"a": 3.949, "c": 3.798}, "sites": [["Ti", "1a", 0, 0, 0], ["Mn", "1c", 0.5, 0.5, 0], ["Pt", "2e", 0, 0.5, 0.5]], "relaxed_in": "r²SCAN", "starting_structure": "a calculated one from the Open Quantum Materials Database"}, "ground_state": {"method": "r²SCAN", "program": "dft", "energy_above_hull_meV_per_atom": 18, "magnetic_order": "ferrimagnetic"}, "notes_on_the_results": {"notes": ["Spin–orbit coupling is added to the collinear state by second variation. In r²SCAN the spin moments within atomic spheres are Ti −0.80, Mn 3.65, Pt 0.13 μB. The magnetic atoms are taken to be those of Mn.", "The easy axis is c. Spins at right angles to it, along a, cost 1.00 meV per magnetic atom more, so K = 2.70 MJ/m³, to within about 0.16 from the k-points and how they are summed.", "In meV per magnetic atom, the energy along a less that along c is made of +1.00 from spin–orbit coupling in second variation with smearing, −0.05 from removing the smearing and +0.05 from the dipolar fields between the atoms (without a sample's shape). Half the change in each element's spin–orbit energy is Ti −0.05, Mn −0.38, Pt +1.28. That splits what two elements cause together equally between them, and would add up to the first part if second order were exact.", "Orbital moments are means over a site's atoms, projected on orthogonalised (Löwdin) atomic orbitals, in second variation, and positive where parallel to the atom's spin.", "The dipolar part is summed over the spin density of the run without spin–orbit coupling. It leaves out each atom's field on itself, taking an atom to be all the points that lie nearest to it.", "In its projected form, r²SCAN sees the spin density only along the direction that is being tested, so a tilt of the spins away from that direction has no exchange field.", "The finest k-mesh has 18,522 points. The directions' energies are summed on it by tetrahedra, which have no smearing but converge more slowly with the k-mesh. The density, the spin and orbital moments and the elements' shares have a Gaussian smearing of 0.1 eV. The PAW data and the cutoff, of 627 eV, are the defaults of the DFT code."]}, "run_times": {"this_property": ["r²SCAN single point (4 atoms, 686 k-points, spin-polarised): 9 s on 4 vCPUs (Intel Xeon).", "NumPy and SciPy, dipolar sum over the spin density: 2 s on 4 vCPUs (Intel Xeon).", "r²SCAN single point with force-theorem magnetic anisotropy, continued from the converged state, 2 runs (4 atoms, 686 k-points, spin-polarised): 82 s (5,488-point k-mesh for the non-self-consistent bands) and 2.6 min (18,522-point k-mesh for the non-self-consistent bands) on 4 vCPUs (Intel Xeon).", "Together these used 17 vCPU-minutes."]}}